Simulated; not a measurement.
{"formula": "Rb2KBiF6", "space_group": "Fm-3m", "property": "Seebeck coefficient against doping and temperature", "of": {"carriers": "electrons"}, "method": {"name": "Boltzmann equation at a constant relaxation time, on r²SCAN's bands with spin–orbit coupling", "program": "The DFT code and BoltzTraP2 26.3.1", "known_error": "In our only tests with gaps over 1 eV in r²SCAN, on three oxides and TiCoSb, whose gaps reach 2.2 eV, it fell short of all 14 measured coefficients, typically by a third."}, "notes": ["BoltzTraP2 interpolated the bands from 28 k-points that symmetry leaves distinct, and misses further points near the edges by about 1 meV.", "Each mass is that of one parabolic band with as many electrons and the same conductivity or Seebeck coefficient.", "While one sign of carrier conducts, the coefficient depends on how the relaxation time changes with energy, and not on its length. The second set of values has scattering in proportion to the density of states, which in doped crystals missed measurements by more, nearly always falling short, and sometimes had the wrong sign.", "The highest power factor is sought among the dopings of 10¹⁷ to 10²¹ per cm³ that give the coefficient the carriers' own sign, and leave the Fermi level within 0.5 eV of the gap.", "Doping only moves the Fermi level in the static crystal's bands, which is crude at 10²¹ per cm³. Phonon drag and polarons are left out, and whether the crystal can be so doped or so heated isn't calculated.", "The remaining notes are on the crystal's structure and ground state.", "A real form can lie above another if it is made at high pressure or temperature. DFT can also misrank two forms, as r²SCAN puts rutile above anatase, and hcp Co above bcc.", "Without spin–orbit coupling, the gap in r²SCAN of a compound of Pb, Bi or Po can be far wider than the real one, as it is in PbTe and Bi₂Te₃.", "With spin–orbit coupling a gap in r²SCAN is usually too narrow, so it needn't be nearer the real one than the gap without."], "caution": "Some of these results are doubtful; see the notes after them.", "structure": {"cell": {"a": 9.486}, "sites": [["Rb", "8c", 0.25, 0.25, 0.25], ["K", "4a", 0, 0, 0], ["Bi", "4b", 0.5, 0.5, 0.5], ["F", "24e", 0.2633, 0, 0]], "relaxed_in": "r²SCAN", "starting_structure": "a measured one from the Crystallography Open Database"}, "values": {"net_doping_per_cm3": [1e+18, 1e+19, 1e+20, 1e+21], "seebeck_coefficient_microvolt_per_K": {"300 K": [-777, -578, -380, -178], "600 K": [-794, -595, -396, -191], "900 K": [-795, -596, -397, -191]}, "seebeck_coefficient_with_scattering_by_density_of_states_microvolt_per_K": {"300 K": [-785, -587, -389, -195], "600 K": [-805, -607, -408, -203], "900 K": [-804, -605, -406, -200]}, "conductivity_over_relaxation_time_1e18_per_ohm_m_s": {"300 K": [0.0047, 0.047, 0.47, 4.4], "600 K": [0.0035, 0.035, 0.35, 3.2], "900 K": [0.0027, 0.027, 0.27, 2.5]}, "fermi_level_above_the_conduction_band_bottom_eV": {"300 K": [-0.19, -0.13, -0.07, 0.0], "600 K": [-0.41, -0.29, -0.17, -0.04], "900 K": [-0.64, -0.46, -0.28, -0.09]}, "conductivity_mass_in_electron_masses": {"300 K": [6.0, 6.0, 6.0, 6.4], "600 K": [8.1, 8.1, 8.1, 8.7], "900 K": [11, 11, 11, 11]}, "seebeck_mass_in_electron_masses": {"300 K": [9.0, 9.0, 8.9, 7.9], "600 K": [5.1, 5.1, 5.0, 4.4], "900 K": [3.4, 3.4, 3.4, 3.0]}, "highest_power_factor_over_relaxation_time_1e10_W_per_m_K2_s": {"300 K": 14, "600 K": 12, "900 K": 9.1}, "doping_at_that_power_factor_per_cm3": {"300 K": 9e+20, "600 K": 9e+20, "900 K": 9e+20}, "seebeck_coefficient_at_that_power_factor_microvolt_per_K": {"300 K": -192, "600 K": -201, "900 K": -202}, "gap_of_these_bands_eV": 4.53}, "ground_state": {"method": "r²SCAN", "program": "dft", "energy_above_hull_meV_per_atom": 50, "magnetic_order": "none"}, "notes_on_the_results": {"notes": ["The electrons are so heavy that they may hop rather than move in bands, which the calculation assumes.", "The bands have a gap of 4.53 eV, against a gap of 5.28 eV without spin–orbit coupling.", "Within 0.3 eV of their bottom, the conduction bands have minima at L (4 valleys). Valleys with a barrier of under 15 meV between them count as one.", "The remaining notes are on the crystal's structure and ground state.", "Another structure of this formula, one from Alexandria in space group P2_1/c, lies 43 meV per atom below the crystal."]}, "run_times": {"this_property": ["r²SCAN+SOC single point with band energies, 2 runs (10 atoms, 4×4×4 k-mesh): 6 s (bands at 16 k-points) and 9 s (bands at 48 k-points) on 16 vCPUs (AMD EPYC).", "BoltzTraP2, band interpolation and Boltzmann transport (10 atoms, 3 bands, 28 irreducible k-points): 4 s on 4 vCPUs (AMD EPYC).", "BoltzTraP2, band interpolation and search for valleys (10 atoms, 3 bands, 28 irreducible k-points): 3 s on 4 vCPUs (AMD EPYC).", "Together these used 4.5 vCPU-minutes."]}}